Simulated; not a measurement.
{"formula": "CdSiP2", "space_group": "I-42d", "property": "relaxed structure and ground state", "method": {"name": "PBE0", "program": "dft", "in_general": "The crystal is relaxed with density functional theory in a plane-wave PAW code, using PBE0, a hybrid functional with a quarter of exact exchange, with spin. DFT starts from a learned potential's guess (PET-MAD or PET-OMat) where that lies near the starting structure, and from the starting structure too where the guess goes far. A few collinear magnetic orders are tried wherever a moment survives, and the relaxation keeps the starting symmetry unless such an order lowers it. All this is at 0 K, for perfectly ordered crystals, without zero-point energy, spin–orbit coupling, a Hubbard U or long-range dispersion forces. Here r²SCAN relaxes each crystal first and searches its magnetic orders. PBE0 then relaxes it again on a coarser k-mesh, and its energy is corrected to the usual mesh by the change that r²SCAN shows between the two. In HSE06, where we tested it, that leaves an error of about 2 meV per atom in an insulator, and up to 20 in a metal. Where both functionals give a crystal no moments and a gap of over 0.15 eV, and r²SCAN shows that the coarser mesh displaces its structure, that is corrected in the same way."}, "values": {"volume_Å3_per_atom": 21.2, "density_g_per_cm3": 3.96, "formation_energy_eV_per_atom": -0.28, "band_gap_eV": 2.67, "least_direct_gap_eV": 2.67, "magnetic_order": "none"}, "structure": {"cell": {"a": 5.689, "c": 10.483}, "sites": [["Cd", "4a", 0, 0, 0], ["Si", "4b", 0, 0, 0.5], ["P", "8d", 0.2964, 0.25, 0.125]], "relaxed_in": "PBE0", "starting_structure": "a calculated one from the Open Quantum Materials Database", "before_relaxation": {"space_group": "I-42d", "cell": {"a": 5.714, "c": 10.494}, "sites": [["Cd", "4a", 0, 0, 0], ["Si", "4b", 0, 0, 0.5], ["P", "8d", 0.296, 0.25, 0.125]]}}, "notes_on_the_results": {"notes": ["Relaxed CdSiP₂: space group I-42d, 8 atoms in the primitive cell, 21.20 Å³ per atom, 3.96 g/cm³", "Neighbours: Cd has 4 P at 2.57 Å [CdP₄ tetrahedron, angles 105 to 119°]. Si has 4 P at 2.25 Å [SiP₄ tetrahedron]. P has 2 Si at 2.25 Å (118° apart) and 2 Cd at 2.57 Å. The shortest Cd–Cd distance is 3.87 Å, Cd–Si 3.87 Å and Si–Si 3.87 Å.", "Formation energy: −0.280 eV per atom, from hcp Cd (space group P6_3/mmc), Si (space group Fd-3m) and black P (space group Cmce; measured enthalpies start from red P or else from white P, which lies higher).", "Magnetism: no moments.", "r²SCAN had relaxed the crystal to 21.24 Å³ per atom.", "Band gap (PBE0): 2.67 eV, direct, at Γ. On this structure r²SCAN's gap is 1.61 eV, and direct."]}, "run_times": {"this_calculation": ["r²SCAN single point, 4 runs (8 atoms): from 3 s (32 k-points) to 17 s (75 k-points, spin-polarised) on 4 vCPUs, summing to 36 s.", "r²SCAN relaxation (8 atoms, 75 k-points, 3 steps): 11 s on 4 vCPUs (Intel Xeon).", "PBE0 relaxation (8 atoms, 32 k-points, 3 steps): 61 s on 16 vCPUs (AMD EPYC).", "r²SCAN single point with band energies, 2 runs (8 atoms, 75 k-points): 7 s (bands at 38 k-points) and 7 s (bands at 11 k-points) on 4 vCPUs.", "PBE0 single point with band energies (8 atoms, 75 k-points, bands at 3 k-points): 34 s on 16 vCPUs (AMD EPYC).", "Together these used 29 vCPU-minutes."]}}